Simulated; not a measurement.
{"formula": "Tl2NiTiO6", "space_group": "C2/m", "property": "refractive index and optical absorption", "method": {"name": "r²SCAN+U by independent particles, moved to HSE06's gap, without excitons, local fields, phonons or spin–orbit coupling", "program": "dft", "known_error": "We have no test on magnets, and in our tests on 54 other crystals with direct gaps over 1.2 eV, it missed the refractive index measured below the gap by 3% on average."}, "notes": ["In a magnet one shift for all transitions is crude, and those within an ion's own shell, which colour many such crystals, are missing. If p, d or f levels of Tl form a band edge, spin–orbit coupling mixes them, which can brighten a weak or forbidden transition, though not one that parity forbids, and can shrink the spread between polarisations.", "The onsets share the error of HSE06's gap. In our tests on 44 magnetic insulators of 3d metals, HSE06 missed the measured gap, mostly an edge of absorption, by 0.7 eV on average, and was usually too wide.", "The remaining notes are on the crystal's structure and ground state.", "In our tests on oxides of divalent Mn or Ni, the gap in r²SCAN with a U was mostly too narrow, by up to 1.8 eV.", "r²SCAN+U can choose the wrong magnetic order, or give one to a crystal that really has none."], "caution": "Some of these results are doubtful; see the notes after them.", "values": {"refractive_index_at_long_wavelengths": 2.5, "electronic_permittivity": 6.25, "refractive_index_at_589_nm": 2.75, "refractive_index_at_589_nm_by_polarisation": {"nearly perpendicular to the bc plane": 2.68, "along b": 2.69, "at 3° from c": 2.88}, "birefringence_at_long_wavelengths": 0.188, "birefringence_at_589_nm": 0.203, "abbe_number": null, "onset_of_direct_absorption_at_1_per_μm_eV": 2.24, "onset_above_band_gap_eV": 0.56, "onset_of_direct_absorption_at_10_per_μm_eV": 2.92, "direct_absorption_at_589_nm_per_μm": 0.69, "efficiency_of_an_ideal_solar_cell_0.5_μm_thick_by_direct_absorption_percent": 15.5}, "structure": {"cell": {"a": 9.496, "b": 5.526, "c": 5.32, "beta": 124.05}, "sites": [["Tl", "4i", 0.2474, 0, 0.7214], ["Ni", "2a", 0, 0, 0], ["Ti", "2d", 0, 0.5, 0.5], ["O", "4i", 0.2616, 0, 0.13], ["O", "8j", 0.0696, 0.2528, 0.326]], "relaxed_in": "r²SCAN+U (U = 2.4 eV on Ni and 1.4 eV on Ti)", "starting_structure": "a calculated one from the Alexandria database"}, "ground_state": {"method": "r²SCAN+U", "program": "dft", "energy_above_hull_meV_per_atom": 64, "magnetic_order": "antiferromagnetic"}, "notes_on_the_results": {"notes": ["Every transition is moved up by 0.87 eV, which makes the least direct gap 1.81 eV, as in HSE06. The band gap in HSE06 is 1.68 eV, and without phonons nothing is absorbed between the two.", "The transition across r²SCAN+U's least direct gap is forbidden or nearly so: its Kane energy 2|p|²/m is under 0.01 eV. The first transition at that point whose mean Kane energy is 1 eV or more lies 0.65 eV higher.", "Direct absorption that is under 1 per μm, but can still matter in a thick piece, begins at the least direct gap of 1.81 eV.", "Some polarisation reaches 1 per μm at 2.04 eV, and at 2.41 eV all of them do, a spread of 0.37 eV. The first polarisation lies along b and the last at 15° from a, 90° apart.", "Up to 9 eV, the mean ε₂, smoothed by 0.1 eV, has a peak of 7.7 at 5.1 eV.", "Light of 589 nm lies above the direct gap, so the index there is the real part of a complex one, which we haven't tested and which can change fast with the wavelength. The mean index rises by 0.2171 from 656 to 486 nm, for an Abbe number of 8.1, which doesn't count, since the crystal absorbs at or near those wavelengths.", "Sunlight (AM1.5G) offers 23.0 mA/cm² above the band gap of 1.68 eV, of which a film 500 nm thick on a mirror, with no reflection at its front, absorbs 12.4 by direct transitions. With only the radiative loss of a perfect absorber with that gap, a film's efficiency would be 15.5%.", "The remaining notes are on the crystal's structure and ground state.", "The crystal's relaxation began in space group C2 with 10 atoms in the primitive cell, and ended within 0.03 Å of the higher symmetry of space group C2/m."]}, "run_times": {"this_property": ["HSE06 single point (20 atoms, 32 k-points, spin-polarised): 58 s on 16 vCPUs (AMD EPYC).", "r²SCAN+U single point with independent-particle optics (20 atoms, 192 k-points, 166 bands, k·p interpolation between the k-points, spin-polarised): 6.0 min on 4 vCPUs (Intel Xeon 6975P-C).", "r²SCAN+U single point with independent-particle optics (20 atoms, 192 k-points, 1 k-point for the optics, 46 empty bands, spin-polarised): 4.8 min on 4 vCPUs (AMD EPYC 9R45).", "Together these used 59 vCPU-minutes."]}}